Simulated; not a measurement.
{"title": "Diffusion of La through Mo₂C, by Mo vacancies", "series": ["Guests in Mo₂C, on the Mo site", "La in conducting carbides, on a metal's site"], "method": "Plane-wave PAW DFT in our DFT code, in a neutral periodic cell of the ideal crystal, of fixed size, at 0 K, with no zero-point energy or spin–orbit coupling. The learned potentials PET-MAD-S 1.6 and PET-OMat-S 1.0 proposed starting structures, and give none of the values. r²SCAN relaxed them with quicker settings: a 2×2×2 k-mesh, a smearing of 0.2 eV, coarser grids, larger cores for a host's late metals, and plane waves that fade out around 390 eV. r²SCAN's energies are single points at those structures, on a 6×6×5 mesh (interpolated from a coarser one) with that cutoff at 450 eV and a search for lower electronic and magnetic states, and are extrapolated from a smearing of 0.1 eV to none. PBEsol, RPBE and optB86b-vdW gave single points on the coarse mesh, with spin only where r²SCAN has moments and with those structures stretched to each one's own lattice, and take r²SCAN's correction for the mesh.", "search": "As the barrier was high, each potential led a search of its own. In the one that is kept, the potential found 57 forms and tried 208 paths between them. Over both, r²SCAN made 48 relaxations, screened the saddles that could matter by single points, and made 43 climbing-image elastic bands, from bent starts. No saddle's vibrations were calculated. The search allows one vacancy, within 5.6 Å of the guest, and at most one host atom on a wrong site, so it leaves out clusters of vacancies. This is diffusion through the perfect lattice, while in a real film grain boundaries are often much faster.", "definitions": "The migration barrier is the highest saddle of the lowest path found on which the guest can travel without end, over the defect's lowest form. The pair has to travel as a whole, so the vacancy must also get round the guest, or leave it and come back. A binding energy is positive where the two attract. The activation energies are the highest saddle over the lone guest on its site, with and without the cost of making the vacancy, and hold at low temperature while few guests are paired. But where a vacancy costs less than the binding energy, most guests on these sites are paired in equilibrium, so the one with equilibrium vacancies counts from the pair, and equals the migration barrier. Clusters aren't allowed for. A guest that prefers another sort of site has to pay that difference too. A removed host atom goes to a reservoir at either of two limits. Each is where the host meets that pure element (body-centred cubic Mo; diamond) or, if that comes first, where the other element's vacancies cost nothing. Each method has its own limits, which are named as in r²SCAN. These are outer bounds, which ignore antisites, the host's other compounds and any that the guest would form. A relaxation volume is by how much the defect would swell the crystal at a fixed shape (which the bulk modulus also assumes), and directions are on the conventional cell's three axes.", "known_errors": "Against measurements, the main method's activation energies with equilibrium vacancies, taken at a pure element's chemical potential or midway between the two and not at these records' narrower limits, were 51% off on average (2.25 eV, and at worst 101% too high, for Mo in MoSi₂) for 10 cases in TiC, ZrC, NbC, NiAl, MoSi₂, TiSi₂, CoSi₂ and TiN, and 9 were too high. That misses our mark for the values. The other functionals erred alike. The cell's size and the search's limits explain a part. The rest, which wasn't tested, is probably that real samples are off stoichiometry, and diffuse by clusters of defects or along boundaries. So diffusion in a real film may be many decades faster. The barrier wasn't checked apart from the other terms. In tests, a final mesh 1.6 times as dense moved 9 barriers by 0.01 eV on average (0.4% of their size, and 0.03 eV at most), and 21 vacancies' formation energies by 0.03 eV on average (1.4% of their size, and 0.13 eV at most). Cells of twice the size moved 14 barriers by 0.09 eV on average (3.0% of their size, and 0.39 eV at most), and 12 vacancies' formation energies by 0.07 eV on average (2.3% of their size, and 0.29 eV at most). VASP in our DFT code's place moved 7 barriers by 0.01 eV on average (0.3% of their size, and 0.02 eV at most), and 4 vacancies' formation energies by 0.01 eV on average (0.3% of their size, and 0.02 eV at most). The search can miss a lower path or form. Of 53 routes that a test searched again, twice as hard and with other potentials, 4 ended with a saddle or a resting form over 0.1 eV lower, and 2 with one that much higher, by up to 23% of the barrier. Binding energies are less sure in proportion. The denser mesh moved 7 of them by 0.03 eV on average (9% of their size, and 0.06 eV at most), and the larger cells moved 10 by 0.04 eV (10%, and 0.14 eV at most).", "host": {"name": "Mo₂C", "structure": "anti-α-PbO₂ type", "space_group": "Pbcn (60)", "r²SCAN lattice constants, Å": [4.725, 6.052, 5.209], "r²SCAN bulk modulus, GPa": 308, "supercell": "144 sites, at least 12.05 Å from their images", "formation energy, eV per atom": {"r²SCAN": -0.17, "PBEsol": -0.2, "RPBE": -0.18, "optB86b-vdW": -0.19}, "r²SCAN mean Bader charges, e": {"Mo": 0.8, "C": -1.61}, "r²SCAN chemical potentials, in eV from the pure elements'": {"Mo-rich": {"Mo": 0.0, "C": -0.51}, "C-rich": {"Mo": -0.25, "C": 0.0}}}, "values": {"migration barrier, eV": {"r²SCAN": 4.81, "PBEsol": 4.96, "RPBE": 4.55, "optB86b-vdW": 4.78}, "vacancy's formation energy, eV": {"against pure Mo": {"r²SCAN": 2.52, "PBEsol": 2.93, "RPBE": 2.46, "optB86b-vdW": 2.77}, "Mo-rich": {"r²SCAN": 2.52, "PBEsol": 2.93, "RPBE": 2.46, "optB86b-vdW": 2.77}, "C-rich": {"r²SCAN": 2.27, "PBEsol": 2.63, "RPBE": 2.19, "optB86b-vdW": 2.49}}, "activation energy with equilibrium vacancies, eV": {"Mo-rich": {"r²SCAN": 4.81, "PBEsol": 4.96, "RPBE": 4.55, "optB86b-vdW": 4.78}, "C-rich": {"r²SCAN": 4.81, "PBEsol": 4.96, "RPBE": 4.55, "optB86b-vdW": 4.78}}, "binding energy of the lowest pair, eV": {"r²SCAN": 3.05, "PBEsol": 2.96, "RPBE": 2.72, "optB86b-vdW": 2.91}, "activation energy at a fixed concentration of vacancies, eV": {"r²SCAN": 1.76, "PBEsol": 2.01, "RPBE": 1.83, "optB86b-vdW": 1.86}, "r²SCAN binding energy of a pair 4.72 Å apart, partly with the quicker settings, eV": -0.02, "the path's highest hop that moves the guest": {"in which": "an atom of Mo moves 2.71 Å and the guest moves 1.08 Å", "its top over the lowest pair, eV": {"r²SCAN": 4.4, "PBEsol": 4.44, "RPBE": 4.22, "optB86b-vdW": 4.29}}, "directions": "That barrier is for travel along [0 0 1] or any equivalent. A vacancy that goes further than 5.6 Å from the guest wasn't tried, and might open more directions at that barrier.", "migration barrier in all three dimensions (an upper bound), eV": {"r²SCAN": 4.83, "PBEsol": 4.96, "RPBE": 4.56, "optB86b-vdW": 4.78}, "agreement": "r²SCAN, PBEsol, RPBE and optB86b-vdW put the migration barrier from 4.55 to 4.96 eV, a spread of 9% of r²SCAN's value."}, "rates": {"about": "Each is log₁₀ of a rate in s⁻¹, as ν exp(−E/kT) with that functional's energy. ν is 3.7 THz, the frequency in a sine-shaped well of the limiting hop's r²SCAN height, length and mass. That leaves out the entropy and the number of equivalent hops, which can add two or more decades, and an error of 0.1 eV is 0.75 decades at 400 °C.", "one pair's passages over the highest saddle": {"100 °C": {"r²SCAN": -52.4, "PBEsol": -54.5, "RPBE": -48.9, "optB86b-vdW": -51.9}, "400 °C": {"r²SCAN": -23.5, "PBEsol": -24.6, "RPBE": -21.5, "optB86b-vdW": -23.2}, "800 °C": {"r²SCAN": -10.0, "PBEsol": -10.7, "RPBE": -8.8, "optB86b-vdW": -9.9}}}, "the lowest form, in r²SCAN": {"form": "The guest lies off the sites, 1.43 Å from the nearest. Empty sites: Mo (1.4 Å from the guest), Mo (1.4 Å from the guest).", "guest's nearest atoms' distances, Å": {"C": [2.66, 2.66, 2.75, 2.76, 2.76, 2.76], "Mo": [2.77, 2.77, 2.86, 2.86, 3.36, 3.36, 3.44, 3.44]}, "guest's Bader charge, e": 1.33, "guest's Bader volume, Å³": 18.0, "guest's moment, μB": 0.0, "relaxation volume, Å³": 4.1, "atoms around the guest (x y z from it, Å)": "C 0.08 -2.31 -1.31; C -0.07 2.31 1.31; C -2.30 -0.71 1.34; C -2.31 0.79 -1.29; C 2.30 0.71 -1.34; C 2.31 -0.79 1.29; Mo -1.22 0.82 2.35; Mo 1.22 -0.81 -2.35; Mo 1.34 -2.51 0.37; Mo -1.34 2.51 -0.37; Mo 1.20 -0.78 3.04; Mo -1.20 0.78 -3.04; Mo -1.24 -2.30 2.23; Mo 1.25 2.30 -2.23"}, "the highest saddle, in r²SCAN": {"on a hop in which": "an atom of Mo moves 2.88 Å", "that atom's nearest atoms' distances, Å": {"C": [2.05, 2.13], "Mo": [2.47, 2.61]}, "guest's nearest atoms' distances, Å": {"C": [2.35, 2.4, 2.44], "Mo": [2.9, 2.93, 3.05]}, "guest's Bader charge, e": 1.23, "guest's Bader volume, Å³": 17.5, "guest's moment, μB": 0.0, "relaxation volume, Å³": 12.0, "atoms around the guest (x y z from it, Å)": "C -1.61 1.56 -0.69; C 1.18 -1.92 -0.82; C -1.41 -0.15 1.98; Mo 2.42 -0.34 -1.57; Mo 2.35 1.41 1.04; Mo -0.33 3.02 0.21; Mo -2.60 0.01 -1.65; Mo -0.15 -1.82 -2.50; Mo 2.36 -1.83 0.96; Mo -0.15 1.32 2.84; Mo -2.64 1.33 1.09; Mo -2.54 -1.68 1.04; Mo -0.10 -3.26 0.11; Mo -0.22 -1.75 2.80; C -1.17 -0.07 -3.22; Mo 0.77 0.80 -3.25"}, "path": {"about": "Energies here are r²SCAN's with the quicker settings, over form A, which is the lowest with the final ones. These hops can be repeated without end, and each round advances the guest by 2.6 Å along [0 0 1] on average.", "forms": {"A": {"energy, eV": 0.0, "form": "The guest lies off the sites, 1.43 Å from the nearest. Empty sites: Mo (1.4 Å from the guest), Mo (1.4 Å from the guest)."}, "B": {"energy, eV": 3.08, "form": "The guest is on a site of Mo, 0.19 Å from its centre. Empty site: Mo (5.0 Å from the guest)."}, "C": {"energy, eV": 2.22, "form": "The guest lies off the sites, 0.74 Å from the nearest. Empty sites: Mo (0.7 Å from the guest), Mo (2.4 Å from the guest)."}, "D": {"energy, eV": 2.47, "form": "The guest is on a site of Mo, 0.39 Å from its centre. Empty site: Mo (2.6 Å from the guest)."}, "E": {"energy, eV": 3.13, "form": "The guest is on a site of Mo, 0.21 Å from its centre. Empty site: Mo (5.1 Å from the guest)."}, "F": {"energy, eV": 3.07, "form": "The guest is on a site of Mo, 0.41 Å from its centre. Empty or shared sites: C (1.7 Å from the guest), Mo (5.1 Å from the guest). An atom of C (3.4 Å from the guest) lies off the sites, 2.04 Å from an atom of Mo."}, "G": {"energy, eV": 0.85, "form": "The guest lies off the sites, 1.31 Å from the nearest. Empty or shared sites: Mo (1.3 Å from the guest), C (1.5 Å from the guest), Mo (1.6 Å from the guest). An atom of C (2.8 Å from the guest) lies off the sites, 2.03 Å from an atom of Mo."}, "H": {"energy, eV": 1.96, "form": "The guest is on a site of Mo, 0.67 Å from its centre. Empty site: Mo (2.4 Å from the guest)."}}, "hops": [{"from": "A", "to": "B", "in which": "an atom of Mo moves 2.89 Å and the guest moves 1.25 Å", "top, eV": 3.87}, {"from": "B", "to": "C", "in which": "an atom of Mo moves 2.85 Å", "top, eV": 4.78}, {"from": "C", "to": "D", "in which": "the guest moves 2.02 Å", "top, eV": 2.69}, {"from": "D", "to": "E", "in which": "an atom of Mo moves 2.88 Å", "top, eV": 4.78}, {"from": "E", "to": "F", "in which": "an atom of C moves 1.97 Å", "top, eV": 4.12}, {"from": "F", "to": "G", "in which": "an atom of Mo moves 2.71 Å and the guest moves 1.08 Å", "top, eV": 4.39}, {"from": "G", "to": "H", "in which": "an atom of C moves 2.09 Å", "top, eV": 3.3}, {"from": "H", "to": "H", "in which": "the guest moves 1.82 Å", "top, eV": 2.08}, {"from": "H", "to": "G", "in which": "an atom of C moves 2.09 Å", "top, eV": 3.3}, {"from": "G", "to": "F", "in which": "an atom of Mo moves 2.71 Å and the guest moves 1.08 Å", "top, eV": 4.39}, {"from": "F", "to": "E", "in which": "an atom of C moves 1.97 Å", "top, eV": 4.12}, {"from": "E", "to": "D", "in which": "an atom of Mo moves 2.88 Å", "top, eV": 4.78}, {"from": "D", "to": "C", "in which": "the guest moves 2.02 Å", "top, eV": 2.69}, {"from": "C", "to": "B", "in which": "an atom of Mo moves 2.85 Å", "top, eV": 4.78}, {"from": "B", "to": "A", "in which": "an atom of Mo moves 2.89 Å and the guest moves 1.25 Å", "top, eV": 3.87}]}, "run_times": ["r²SCAN relaxation of the perfect supercell, in our DFT code (144 atoms): 133 s on 16 vCPUs (AMD EPYC).", "r²SCAN single points at the full cutoff, on the fine mesh with a search for lower electronic states, and on the coarse mesh, in our DFT code, 2 runs (143 to 144 atoms): 696 to 727 s each on 32 vCPUs (AMD EPYC).", "single points in PBEsol, RPBE, optB86b-vdW, in our DFT code, 2 runs (143 to 144 atoms): 348 to 395 s each on 8 vCPUs (AMD EPYC).", "relaxations of a reference crystal or molecule in each functional, in our DFT code, 8 runs (1 to 12 atoms): 5 to 66 s each on 8 vCPUs (AMD EPYC, Intel Xeon).", "a search for forms and paths with the learned potential PET-OMat-S 1.0, which only proposes structures (143 atoms): 1,133 s on 8 vCPUs (Intel Xeon).", "a stretch of the search for the lowest path, which is many r²SCAN relaxations and elastic bands, in our DFT code, 2 runs (143 atoms): 537 to 679 s each on one H100.", "a search for forms and paths with the learned potential PET-MAD-S 1.6, which only proposes structures (143 atoms): 2,511 s on 8 vCPUs (AMD EPYC).", "r²SCAN single points at the full cutoff, on the fine mesh with a search for lower electronic states, and on the coarse mesh, in our DFT code, 7 runs (143 to 144 atoms): 42 to 79 s each on one H100.", "single points in PBEsol, RPBE, optB86b-vdW, in our DFT code, 2 runs (143 to 144 atoms): 12 to 78 s each on one H100.", "a search for single sites' forms with the learned potential PET-OMat-S 1.0, which only proposes structures, 2 runs (143 to 144 atoms): 65 to 343 s each on 4 vCPUs (AMD EPYC, Intel Xeon).", "r²SCAN relaxations of one site, in our DFT code, 2 runs (143 to 144 atoms): 237 to 1,645 s each on 8 vCPUs (AMD EPYC, Intel Xeon 6975P-C)."]}